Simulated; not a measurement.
{"formula": "Sr2ScSbO6", "space_group": "P2_1/c", "property": "point defect", "of": {"defect": "Co on Sc's site"}, "method": {"name": "HSE06 supercell at one k-point, with the atoms held where r²SCAN left them after a search in PBEsol, and corrected for its size", "program": "VASP 6.6.1, with our DFT code for the band gap and the permittivities, and pydefect 0.10.1 for the correction", "known_error": "Twelve levels of V to Ni in five semiconductors, none an oxide or halide, lay 0.2 eV too near the valence band on average and up to 0.75."}, "notes": ["Charges from +4 to −2 were calculated, in a supercell of 80 atoms whose images lie 11.4 Å apart. There, at one mean-value k-point, away from Γ, VASP relaxed 36 defect structures with PBEsol, and then, with r²SCAN, the best at each charge that the defect held. A relaxation stops, often at its first step in the second functional, once it is predicted to gain under 4 meV more in the first or 8 meV in the second, and that gain is counted. One that runs out of steps may have up to 50 meV left. The size correction (after Kumagai and Oba) uses a static permittivity of 18 to 21 by axis.", "VASP then ran HSE06 on seven of the defect's structures and on the perfect cell, with the atoms held. Those are the states that were stable in r²SCAN or might become so, with any other spin that lay lowest in PBEsol but that neither of the two could hold, and the hybrid hasn't tested any other charge. The valence-band top is the perfect cell's highest level, moved by r²SCAN's step from its k-point to the true top, and the gap of 5.7 eV is HSE06's by our DFT code. These values leave out spin–orbit coupling, which hardly changes the ground state's gap.", "An electron that might trap itself beside it wasn't sought. Only the nearest neighbours are listed, so longer bonds may be left out.", "The remaining notes are on the crystal's structure and ground state.", "The gap in r²SCAN is typically 20 to 30% too narrow, by our tests."], "caution": "Some of these results are doubtful; see the notes after them.", "values": {"host_band_gap_eV": 5.71, "stable_charges": [2, 1, 0, -1, -2], "further_charges_may_be_stable": true, "transition_levels": [{"charges": "+2/+1", "above_valence_band_eV": 0.03, "below_conduction_band_eV": 5.67}, {"charges": "+1/0", "above_valence_band_eV": 0.1, "below_conduction_band_eV": 5.61}, {"charges": "0/-1", "above_valence_band_eV": 1.78, "below_conduction_band_eV": 3.92}, {"charges": "-1/-2", "above_valence_band_eV": 5.42, "below_conduction_band_eV": 0.29}]}, "structure": {"cell": {"a": 5.7, "b": 5.689, "c": 9.848, "beta": 125.3}, "sites": [["Sr", "4e", 0.254, 0.0167, 0.7503], ["Sc", "2a", 0, 0, 0], ["Sb", "2d", 0.5, 0, 0.5], ["O", "4e", 0.2001, 0.0074, 0.2568], ["O", "4e", 0.2641, 0.7212, 0.0296], ["O", "4e", 0.3098, 0.2333, 0.0297]], "relaxed_in": "r²SCAN", "starting_structure": "a calculated one from the Materials Project"}, "ground_state": {"method": "r²SCAN", "program": "our DFT code", "energy_above_hull_meV_per_atom": 0, "magnetic_order": "none"}, "notes_on_the_results": {"notes": ["As the Fermi level rises through the gap, the defect's charge goes from +2 to +1, then 0, then −1, then −2. (+2/+1) lies 0.03 eV above the valence-band top and 5.67 eV below the conduction-band bottom. (+1/0) lies 0.10 eV above the valence-band top and 5.61 eV below the conduction-band bottom. (0/−1) lies 1.78 eV above the valence-band top and 3.92 eV below the conduction-band bottom. (−1/−2) lies 5.42 eV above the valence-band top and 0.29 eV below the conduction-band bottom.", "Counting from the valence-band top, the study from r²SCAN's energies, in the same gap, has (+4/+2) unsettled at 0.07 eV; (+2/+1) at 0.56 eV; (+1/0) at 1.05 eV; (0/−1) at 2.28 eV; (−1/−2) at 4.95 eV.", "At a charge of 0, with four unpaired electrons and 81% of the atoms' spin on one Co, it has 6 O at 2.00 to 2.07 Å, where Sc had 6 O at 2.09 Å. At a charge of −1, with three unpaired electrons and 92% of the atoms' spin on one Co, it has 6 O at 2.09 Å, where Sc had 6 O at 2.09 Å. At a charge of +1, with five unpaired electrons and 68% of the atoms' spin on one Co, it has 6 O at 2.01 Å, where Sc had 6 O at 2.09 Å. At a charge of −2, with two unpaired electrons and 92% of the atoms' spin on one Co, it has 6 O at 2.14 Å, where Sc had 6 O at 2.09 Å. At a charge of +2, with two unpaired electrons and 84% of the atoms' spin on one Co, it has 6 O at 1.91 to 1.95 Å, where Sc had 6 O at 2.09 Å.", "At a charge of +4 the run of a structure that isn't among the stable ones in r²SCAN didn't finish soundly, and is left out.", "At a charge of +4, HSE06 leaves a force of 1.8 eV/Å, net of any in the perfect cell, on an atom of a localised state that misses being stable by 0.21 eV, so that state might gain up to some tenths of an eV by relaxing.", "Where Co has a partly filled d or f shell, its levels are less sure, since its structures and spins come from semilocal functionals, and a hybrid too can misplace such a shell. At a charge of +4 a state with four unpaired electrons lay lowest in PBEsol, but had some of its charge in a band. So the one that was kept, with no unpaired electrons, may be an excited state, and that charge more stable than it seems. That near the valence-band top, and at so high a charge, (+2/+1) may not lie in the gap at all, given the error of the correction for the cell's size. That near the conduction-band bottom, and at so high a charge, (−1/−2) may not lie in the gap at all, given the error of the correction for the cell's size.", "In r²SCAN another spin lay about as low at a charge of +2 and +1. The hybrid may not have been run with that spin, so such a charge may be more stable than it seems here.", "The charge +1 is stable by only 0.04 eV, which is within this method's error, so it may not be stable at all. In the study in r²SCAN, the last hole at a charge of +2 is bound hardly more deeply, if at all, than one that traps itself in the perfect crystal, which gains 0.47 eV with its self-interaction avoided. So it may belong or pass to the host, and that charge may not be stable. In the study in r²SCAN, the last electron at a charge of −2 is bound hardly more deeply, if at all, than one that traps itself in the perfect crystal, which gains 0.66 eV with its self-interaction avoided. So it may belong or pass to the host, and that charge may not be stable. HSE06 often makes so wide a gap too narrow, by a few tenths of an eV or, in the widest, by over 2 eV, so levels may lie further from one edge or both than is given, and one just inside the true gap may be missed."]}, "run_times": {"this_property": ["Our DFT code, r²SCAN single point (20 atoms, 36 k-points): 11 s on 4 vCPUs (Intel Xeon 6975P-C).", "Our DFT code, HSE06 single point with band energies (20 atoms, 24 k-points, bands at 3 k-points): 95 s on 16 vCPUs (Intel Xeon).", "Our DFT code, r²SCAN single point with band energies (20 atoms, 80 k-points, bands at 4 k-points): 30 s on 4 vCPUs (Intel Xeon).", "Our DFT code, r²SCAN DFPT Γ-point phonons, permittivity and Born charges with their ground state (20 atoms, 36 k-points, further k-points of its own for the field's response): 43 s on 16 vCPUs (AMD EPYC).", "pydefect, finite-size charge corrections, 46 runs: 2 to 4 s each on 4 vCPUs, summing to 1.9 min.", "Its runs, timed or not, include those on the perfect crystal, and the semilocal search for the defect's structures."]}}